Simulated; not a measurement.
{"formula": "Ca6Pt5Ag", "space_group": "Cmmm", "property": "relaxed structure and formation energy", "method": {"name": "r²SCAN", "program": "our DFT code", "known_error": "On alloys and other crystals with few anions or none in our tests, it missed measured formation enthalpies by 0.05 eV per atom and volumes by 1.5% on average. Its competing phases and elements may have used any of our builds. Put on one zero, their energies agreed within 0.13 meV per atom in nine of ten, but about one magnetic run in fifty ended in another state."}, "notes": ["A learned potential took the relaxation's first steps, and DFT finished it. No distortion of lower symmetry was looked for, except any that an order of spins or orbitals brings, so the crystal may be unstable against one.", "The values with spin–orbit coupling rest on a further run, with no atom moved. All the others leave it out. In our tests on six compounds, our DFT code and VASP differed by 0.01 eV per atom on average in the coupling's effect on the formation energy.", "The hull is built from a list of measured and predicted phases of these elements, in the same method. Most of those were relaxed by a learned potential and then loosely by DFT, which in a few left the potential's cell as it was.", "In our tests the cohesive energies of 22 transition metals missed by 0.4 eV per atom on average, and a compound carries its elements' errors in proportion.", "The states at the Fermi level are averaged over about 0.1 eV.", "A label such as Ca1 counts that element's sites, in the structure's order.", "The formation energy is relative to fcc Ca, fcc Pt and fcc Ag.", "Our list of phases has no other structure of this formula, so none was compared."], "structure": {"cell": {"a": 4.929, "b": 14.829, "c": 7.02}, "sites": [["Ca", "4k", 0, 0, 0.2382], ["Ca", "8n", 0, 0.3286, 0.2453], ["Pt", "2b", 0.5, 0, 0], ["Pt", "4i", 0, 0.1657, 0], ["Pt", "4j", 0, 0.1601, 0.5], ["Ag", "2c", 0.5, 0, 0.5]], "relaxed_in": "r²SCAN", "before_relaxation": {"source": "a calculated one from the Alexandria database", "space_group": "Cmmm", "cell": {"a": 4.962, "b": 14.906, "c": 7.099}, "sites": [["Ca", "4k", 0, 0, 0.2385], ["Ca", "8n", 0, 0.3285, 0.2456], ["Pt", "2b", 0.5, 0, 0], ["Pt", "4i", 0, 0.1657, 0], ["Pt", "4j", 0, 0.1603, 0.5], ["Ag", "2c", 0.5, 0, 0.5]]}}, "values": {"formation_energy_eV_per_atom": -0.847, "energy_above_hull_meV_per_atom": 37, "cohesive_energy_eV_per_atom": 4.49, "band_gap_eV": 0.0, "states_at_fermi_level_per_eV_per_atom": 0.17, "unenhanced_sommerfeld_coefficient_mJ_per_K2_per_mol_of_atoms": 0.4, "density_g_per_cm3": 8.57, "volume_Å3_per_atom": 21.38, "magnetic_order": "none", "formation_energy_with_spin_orbit_eV_per_atom": -0.789, "band_gap_with_spin_orbit_eV": 0.0, "states_at_fermi_level_with_spin_orbit_per_eV_per_atom": 0.18, "dimensions_of_bonding": 3, "is_polar": false, "nearest_neighbours_Å": {"Ca–Pt": 2.97, "Ca–Ag": 3.07}, "neighbours": {"Ca1": "6 Pt (2 at 2.97, 2 at 2.98 and 2 at 3.00 Å), 2 Ag at 3.07 Å and 5 Ca (1 at 3.34 and 4 at 3.54 Å)", "Ca2": "7 Pt at 2.97 to 3.07 Å, 1 Ag at 3.11 Å and 6 Ca at 3.39 to 3.58 Å", "Pt1": "8 Ca (4 at 2.98 and 4 at 3.07 Å), 4 Pt at 3.48 Å and 2 Ag at 3.51 Å", "Pt2": "8 Ca (4 at 2.97 and 4 at 3.01 Å) and 6 Pt (2 at 3.48 and 4 at 3.51 Å)", "Pt3": "8 Ca (2 at 3.00, 4 at 3.05 and 2 at 3.07 Å), 2 Ag at 3.42 Å and 2 Pt at 3.51 Å", "Ag": "8 Ca (4 at 3.07 and 4 at 3.11 Å) and 6 Pt (4 at 3.42 and 2 at 3.51 Å)"}, "lowest_mixture_of_other_formulas": [{"formula": "Ca2Pt2Ag", "space_group": "Immm", "share_of_atoms": 0.417, "formation_energy_eV_per_atom": -0.82, "structure_is_by_analogy": true}, {"formula": "Ca5Pt4", "space_group": "Pnma", "share_of_atoms": 0.375, "formation_energy_eV_per_atom": -0.939, "structure_is_by_analogy": true}, {"formula": "Ca3Pt2", "space_group": "R-3", "share_of_atoms": 0.208, "formation_energy_eV_per_atom": -0.911, "structure_is_from": "the Materials Project"}], "energy_above_that_mixture_meV_per_atom": 37}, "notes_on_the_results": {"notes": ["No lower state came from starting with parallel spins."]}, "run_times": {"relaxation_and_ground_state": ["The learned potential PET-MAD, first guess at the structure, which DFT may not use (12 atoms): 11 s on 4 vCPUs (AMD EPYC).", "Our DFT code, r²SCAN single point, 4 runs (12 atoms): from 18 s (144 k-points, light settings) to 31 s (144 k-points, spin-polarised, light settings) on 4 vCPUs (AMD EPYC), summing to 1.7 min.", "Our DFT code, r²SCAN single point (12 atoms, 360 k-points): 13 s on 16 vCPUs (AMD EPYC).", "Our DFT code, r²SCAN relaxation (12 atoms, 144 k-points, 5 steps): 12 s on 16 vCPUs (AMD EPYC).", "Our DFT code, r²SCAN single point with band energies (12 atoms, 200 k-points, bands at 190 k-points): 15 s on 16 vCPUs (AMD EPYC).", "Our DFT code, r²SCAN single point with density of states (12 atoms, 72 k-points, 576-point k-mesh for the density of states): 11 s on 16 vCPUs (AMD EPYC).", "Our DFT code, r²SCAN+SOC single point with density of states (12 atoms, 72 k-points, 576-point k-mesh for the density of states): 47 s on 16 vCPUs (AMD EPYC).", "Together these used 34 vCPU-minutes."]}}